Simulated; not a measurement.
{"material": "amorphous Ta₀.₇Ga₀.₃O₂.₂ on GaN", "family": "amorphous insulators on GaN and silicon carbide", "design": {"channel": "GaN", "host": "Ta", "guest": "Ga", "share": 0.3, "nitrogen": 0}, "what": "one cell of amorphous Ta₀.₇Ga₀.₃O₂.₂", "formula": "Ga9Ta21O66", "method": "Quenched from the melt with the learned potential PET-MAD, which also gave the vibrations, and relaxed with its cell in r²SCAN (our DFT code). The gap with vibrations is from one snapshot, so its difference from the gap at rest is noisy. A gap is at Γ. It passes over one filled level for every 20 anions, and up to as many empty ones that are spread over fewer than ten atoms. The optical permittivity is from r²SCAN in VASP.", "check_against_measurements": {"summary": "Barriers for holes were compared with 18 photoemission values from three groups, mostly of simple oxides on GaN. A change of insulator within one group's values was 0.63 eV off, against 1.03 eV for predicting no change, but among the metal oxides alone it was hardly better than predicting no change. Barriers for electrons failed the same check (1.6 eV off, no better than no change), and oxynitrides, the interface's own dipole and the other properties are unchecked.", "properties": {"barrier for holes": {"bar": "missed, with an error in a change of 0.63 eV, where 0.5 was allowed and predicting no change gives 1.03", "least_change_taken_as_resolved": "0.65 eV"}}, "failed": {"barrier for electrons": "an error in a change of 1.63 eV, against a bar of 0.50 and 1.60 for predicting no change"}}, "known_limit": "Against 12 measured cases on GaN and SiC, ten of this method's conduction edges were within about 0.8 eV, as often high as low. MgO's was about 3 eV too low, and that of an oxide of Al and Ti 1.5 eV too high. So a change in the barrier for electrons between insulators was no better than predicting none.", "caveats": ["By our own rule, a cell is partly crystallised if its cations' strongest Bragg peak is over half a perfect crystal's. Glassy ones have 0.15 to 0.4 of it, and some lie between.", "The hybrid's gaps of these glasses can miss those of real films by about 2 eV either way. Silica's is 9.9 eV against a measured 8.9 (Afanas'ev and Stesmans, 2000), and MgO's barriers on GaN are 2.3 eV for holes and 0.1 for electrons, against a measured 1.2 and 2.8 (Supardan and colleagues, 2019)."], "quench_ps": 15.0, "partly_crystallised": false, "density_g_cm3": 5.627, "optical_permittivity_zz": 3.385, "gap_ev": {"r2scan": 4.049, "hse06": 5.165, "dielectric_dependent_pbe0": 6.374, "dielectric_dependent_pbe0_with_vibrations": 6.1}, "cations": {"Ga": {"anions_around": 4.222, "median_bond_angstrom": 1.862}, "Ta": {"anions_around": 5.524, "median_bond_angstrom": 1.946}}, "largest_force_left_ev_angstrom": 0.046, "structure_from_learned_potential": {"lattice_angstrom": [[11.708, 0.0, 0.0], [0.0, 11.708, 0.0], [0.0, 0.0, 11.708]], "sites_fractional": [["O", 0.8192, 0.6669, 0.0221], ["Ta", 0.0946, 0.1678, 0.3416], ["O", 0.8261, 0.6432, 0.7636], ["O", 0.9456, 0.4195, 0.1664], ["Ta", 0.5972, 0.5056, 0.4574], ["Ta", 0.9464, 0.0336, 0.1098], ["O", 0.2489, 0.1887, 0.3924], ["O", 0.6325, 0.142, 0.2936], ["O", 0.4478, 0.0177, 0.4188], ["O", 0.8919, 0.9852, 0.4793], ["Ta", 0.0301, 0.898, 0.3872], ["O", 0.9055, 0.4423, 0.9221], ["Ta", 0.1685, 0.5561, 0.6194], ["O", 0.983, 0.1813, 0.6166], ["O", 0.613, 0.3406, 0.1195], ["Ga", 0.1891, 0.704, 0.2276], ["Ta", 0.0098, 0.0123, 0.6089], ["O", 0.923, 0.4878, 0.4583], ["Ta", 0.355, 0.5277, 0.1207], ["O", 0.8858, 0.9274, 0.6802], ["O", 0.3891, 0.2955, 0.9805], ["Ga", 0.0492, 0.9226, 0.8788], ["O", 0.8018, 0.296, 0.5043], ["O", 0.6785, 0.8594, 0.6608], ["O", 0.1459, 0.8339, 0.2957], ["O", 0.8162, 0.7247, 0.5196], ["O", 0.5467, 0.3636, 0.5744], ["O", 0.3859, 0.1974, 0.6143], ["O", 0.7113, 0.8036, 0.1853], ["O", 0.6414, 0.6432, 0.3782], ["Ga", 0.3884, 0.1493, 0.4662], ["O", 0.0981, 0.2988, 0.9794], ["O", 0.9315, 0.8714, 0.1228], ["O", 0.2111, 0.635, 0.7568], ["O", 0.015, 0.6146, 0.6273], ["O", 0.6026, 0.2077, 0.9451], ["O", 0.4849, 0.376, 0.8021], ["O", 0.9226, 0.1968, 0.1304], ["O", 0.0477, 0.0345, 0.9925], ["Ta", 0.6712, 0.2546, 0.5807], ["Ga", 0.7343, 0.1316, 0.9433], ["Ga", 0.5996, 0.0295, 0.4027], ["O", 0.9001, 0.8609, 0.8949], ["O", 0.8333, 0.6125, 0.2722], ["O", 0.1603, 0.2279, 0.2091], ["Ta", 0.952, 0.3234, 0.0332], ["O", 0.7187, 0.2568, 0.7278], ["Ta", 0.5575, 0.3601, 0.9604], ["Ta", 0.3936, 0.3431, 0.6792], ["O", 0.261, 0.3166, 0.7845], ["O", 0.2406, 0.6686, 0.0772], ["O", 0.212, 0.6299, 0.4891], ["O", 0.3267, 0.6319, 0.2621], ["O", 0.9062, 0.8094, 0.3402], ["O", 0.6434, 0.1061, 0.537], ["Ta", 0.7604, 0.8962, 0.7916], ["Ga", 0.3155, 0.5501, 0.3989], ["O", 0.0851, 0.9967, 0.7474], ["O", 0.7298, 0.0451, 0.8146], ["O", 0.1656, 0.8234, 0.908], ["Ga", 0.8836, 0.596, 0.902], ["O", 0.099, 0.0499, 0.4617], ["O", 0.0642, 0.8617, 0.5381], ["O", 0.2494, 0.4041, 0.1229], ["O", 0.0758, 0.6012, 0.271], ["O", 0.7074, 0.5266, 0.5733], ["Ga", 0.7833, 0.8869, 0.5444], ["O", 0.2391, 0.4197, 0.3651], ["O", 0.4253, 0.4362, 0.2366], ["O", 0.6354, 0.3918, 0.3537], ["O", 0.2701, 0.5119, 0.9386], ["O", 0.4508, 0.556, 0.4707], ["O", 0.6837, 0.4315, 0.895], ["Ta", 0.9496, 0.5155, 0.2988], ["O", 0.0974, 0.4071, 0.595], ["Ta", 0.9588, 0.3311, 0.56], ["O", 0.4806, 0.512, 0.0281], ["Ta", 0.8537, 0.5961, 0.6129], ["O", 0.8826, 0.4207, 0.6832], ["O", 0.4177, 0.2175, 0.1874], ["O", 0.8484, 0.2428, 0.9251], ["O", 0.0144, 0.0361, 0.2668], ["Ta", 0.75, 0.7529, 0.3321], ["Ta", 0.3023, 0.3069, 0.268], ["Ta", 0.2524, 0.352, 0.9388], ["Ta", 0.1817, 0.6666, 0.9141], ["O", 0.7932, 0.0229, 0.0473], ["Ga", 0.8006, 0.3621, 0.8156], ["O", 0.3134, 0.4672, 0.6218], ["O", 0.0075, 0.2852, 0.3996], ["O", 0.4383, 0.2804, 0.3857], ["O", 0.6865, 0.8913, 0.4074], ["Ta", 0.5551, 0.2757, 0.2549], ["O", 0.6836, 0.8384, 0.9255], ["Ta", 0.7957, 0.8194, 0.0429], ["O", 0.036, 0.6258, 0.9282]]}, "structure_after_r2scan": {"lattice_angstrom": [[11.914, 0.33, 0.098], [0.33, 11.644, 0.056], [0.098, 0.056, 11.673]], "sites_fractional": [["O", 0.8387, 0.6697, 0.0296], ["Ta", 0.0944, 0.1662, 0.3432], ["O", 0.8215, 0.6532, 0.7643], ["O", 0.9473, 0.4195, 0.1611], ["Ta", 0.597, 0.5135, 0.4619], ["Ta", 0.9522, 0.0327, 0.1073], ["O", 0.2425, 0.1904, 0.4024], ["O", 0.6301, 0.1515, 0.3002], ["O", 0.4511, 0.0198, 0.4286], ["O", 0.8954, 0.0017, 0.468], ["Ta", 0.0236, 0.898, 0.3838], ["O", 0.8958, 0.4434, 0.9199], ["Ta", 0.1614, 0.5522, 0.6158], ["O", 0.9919, 0.1837, 0.6058], ["O", 0.6051, 0.3418, 0.1197], ["Ga", 0.1767, 0.6962, 0.2273], ["Ta", 0.0136, 0.0119, 0.6059], ["O", 0.9188, 0.4886, 0.4663], ["Ta", 0.3451, 0.5229, 0.1194], ["O", 0.8795, 0.9675, 0.6786], ["O", 0.3923, 0.2905, 0.9824], ["Ga", 0.052, 0.9217, 0.8734], ["O", 0.8019, 0.2975, 0.5056], ["O", 0.6999, 0.864, 0.6564], ["O", 0.1407, 0.83, 0.2932], ["O", 0.8146, 0.7113, 0.5086], ["O", 0.5514, 0.3582, 0.5767], ["O", 0.3948, 0.1923, 0.6223], ["O", 0.7237, 0.807, 0.1934], ["O", 0.6409, 0.6483, 0.3819], ["Ga", 0.3826, 0.152, 0.4726], ["O", 0.0986, 0.2995, 0.9781], ["O", 0.9429, 0.8696, 0.1198], ["O", 0.2111, 0.6243, 0.7509], ["O", 0.0089, 0.6101, 0.6309], ["O", 0.6077, 0.2106, 0.9465], ["O", 0.4811, 0.3794, 0.8023], ["O", 0.9229, 0.1973, 0.1262], ["O", 0.0496, 0.0338, 0.9861], ["Ta", 0.6783, 0.2496, 0.5807], ["Ga", 0.7404, 0.1322, 0.9431], ["Ga", 0.5955, 0.0343, 0.3978], ["O", 0.9092, 0.8625, 0.8849], ["O", 0.8363, 0.6073, 0.2805], ["O", 0.166, 0.2172, 0.2114], ["Ta", 0.9518, 0.3239, 0.0294], ["O", 0.7247, 0.2554, 0.7259], ["Ta", 0.5532, 0.3628, 0.9573], ["Ta", 0.3965, 0.3412, 0.6787], ["O", 0.2671, 0.3163, 0.7866], ["O", 0.2251, 0.6578, 0.0766], ["O", 0.2057, 0.6282, 0.4873], ["O", 0.3168, 0.6259, 0.2601], ["O", 0.9073, 0.8097, 0.3397], ["O", 0.6666, 0.0917, 0.5373], ["Ta", 0.7685, 0.8936, 0.7943], ["Ga", 0.3163, 0.5454, 0.4008], ["O", 0.0924, 0.99, 0.7399], ["O", 0.72, 0.0407, 0.821], ["O", 0.1643, 0.8149, 0.9048], ["Ga", 0.8849, 0.6001, 0.8984], ["O", 0.1047, 0.0417, 0.4566], ["O", 0.0538, 0.8575, 0.5366], ["O", 0.2477, 0.3974, 0.1259], ["O", 0.0701, 0.5934, 0.2735], ["O", 0.7023, 0.5301, 0.5805], ["Ga", 0.7684, 0.9538, 0.5456], ["O", 0.2368, 0.4219, 0.365], ["O", 0.4193, 0.4306, 0.238], ["O", 0.6272, 0.3981, 0.3558], ["O", 0.2714, 0.5044, 0.9402], ["O", 0.4487, 0.5609, 0.4707], ["O", 0.6753, 0.4318, 0.8908], ["Ta", 0.9525, 0.5049, 0.3016], ["O", 0.0962, 0.4016, 0.5946], ["Ta", 0.9609, 0.3364, 0.5578], ["O", 0.4723, 0.5119, 0.0284], ["Ta", 0.8483, 0.5944, 0.613], ["O", 0.8803, 0.4191, 0.6842], ["O", 0.4189, 0.215, 0.1948], ["O", 0.8501, 0.2413, 0.922], ["O", 0.0174, 0.0389, 0.2638], ["Ta", 0.756, 0.7527, 0.349], ["Ta", 0.2981, 0.3017, 0.2721], ["Ta", 0.254, 0.3447, 0.9425], ["Ta", 0.1781, 0.657, 0.9085], ["O", 0.8002, 0.0229, 0.0495], ["Ga", 0.7977, 0.3622, 0.8163], ["O", 0.3089, 0.4563, 0.6091], ["O", 0.0068, 0.2975, 0.3884], ["O", 0.4292, 0.282, 0.3931], ["O", 0.6903, 0.9001, 0.4099], ["Ta", 0.5475, 0.2871, 0.2573], ["O", 0.698, 0.8366, 0.9316], ["Ta", 0.8035, 0.8222, 0.0539], ["O", 0.0369, 0.6153, 0.9132]]}, "run_times": ["r²SCAN and HSE06 on the channel's crystal in our DFT code (4 atoms): 11 s on 16 vCPUs (Intel Xeon).", "melt, quench and vibrations of the glass with PET-MAD, 6 runs (96 atoms): 1,334 to 1,470 s each on 4 vCPUs (AMD EPYC).", "r²SCAN relaxation of the glass in our DFT code, 6 runs (96 atoms): 262 to 1,346 s each on 16 vCPUs (Intel Xeon).", "levels of the glass in our DFT code, once with HSE06 and twice with dielectric-dependent PBE0, 6 runs (96 atoms): 199 to 404 s each on 16 vCPUs (AMD EPYC).", "melt and quench of the insulator on the channel with PET-MAD, 10 runs (286 atoms): 1,028 to 1,871 s each on 16 vCPUs (AMD EPYC, Intel Xeon).", "r²SCAN relaxation of the stack in our DFT code, 10 runs (376 atoms): 336 to 898 s each on 16 vCPUs (AMD EPYC, Intel Xeon)."]}